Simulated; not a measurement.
{"formula": "AgCu3Cr4O12", "space_group": "Im-3", "property": "orbital make-up of the electronic states", "method": {"name": "r²SCAN+U (U = 3 eV on Cu and 1 eV on Cr), with Löwdin's projections of the states", "program": "our DFT code", "known_error": "In our tests on eleven compounds of Cr to Ni, VASP's U, which acts on other orbitals than our DFT code's, gave the d states 1 to 9 points more of the valence edge, in one made the lowest empty state another band's, and moved the d states' centre up by up to 0.4 eV and the anion's p down by up to 0.6 in the five where those were compared, while another choice of orbitals often changes a share by 10 to 60% of itself."}, "notes": ["Our DFT code projects the states on free atoms' orbitals, made orthogonal by Löwdin's method, and our own script averages over energy, so counts and shares are approximate.", "A shell's centre is the mean energy of the middle 80% of its filled states, over all its element's atoms, and its marks are the means around their 10% and 90% points. Its count includes its share of the bonds, so a formally empty shell has one too.", "What a shell has below the lowest energy that is counted, as in the 2s bands of N, O and F, is left out, so its count can be short.", "Energies are from the Fermi level, and states are counted down to −12 eV. A shell may have gaps between its marks, so its centre is a mean and needn't be a level. Weight in a distant band can pull a mark far out, and the centre too.", "The U lowers the filled states of the shell that it acts on and raises the empty ones, so these figures depend on its size.", "Densities of states are of both spins, and are converged to about 5%, except beside narrow peaks and in dips. Those at the Fermi level are averaged over about 0.1 eV, so beside a steep edge they take in its tail.", "The rest of the states lies in shells that aren't named, such as most elements' outer s, or in no orbital, as between the atoms. Most metals' empty p shells aren't projected on, so their neighbours' counts and shares take in part of that weight.", "The remaining notes are on the crystal's structure and ground state.", "r²SCAN+U can choose the wrong magnetic order, or give one to a crystal that really has none."], "caution": "The crystal's structure or ground state is in some doubt; see the notes after the results.", "values": {"filled_shells": {"Ag 4d": {"electrons_per_atom": 9.8, "centre_eV": -1.82, "lower_mark_eV": -3.7, "upper_mark_eV": -0.6}, "Cu 3d": {"electrons_per_atom": 9.1, "centre_eV": -4.41, "lower_mark_eV": -6.4, "upper_mark_eV": -2.4}, "Cr 3d": {"electrons_per_atom": 4.0, "centre_eV": -3.17, "lower_mark_eV": -6.2, "upper_mark_eV": -0.6}, "O 2p": {"electrons_per_atom": 4.9, "centre_eV": -3.92, "lower_mark_eV": -6.4, "upper_mark_eV": -1.1}}, "states_at_the_fermi_level_per_eV_per_atom": 0.35, "mean_states_per_eV_per_atom_in_ranges_from_the_fermi_level": {"−1.5 to 0 eV": 0.63, "−0.3 to 0 eV": 0.4, "0 to 0.3 eV": 0.33, "0 to 1.5 eV": 0.27}, "shares_at_the_fermi_level_percent": {"O 2p": 49, "Cr 3d": 40, "Ag 4d": 5, "Cu 3d": 2, "the rest": 4}, "states_at_the_fermi_level_per_eV_per_atom_of_its_element": {"Ag 4d": 0.33, "Cu 3d": 0.039, "Cr 3d": 0.69, "O 2p": 0.29}}, "structure": {"cell": {"a": 7.234}, "sites": [["Ag", "2a", 0, 0, 0], ["Cu", "6b", 0, 0.5, 0.5], ["Cr", "8c", 0.25, 0.25, 0.25], ["O", "24g", 0, 0.1773, 0.3136]], "relaxed_in": "r²SCAN+U (U = 3 eV on Cu and 1 eV on Cr)", "starting_structure": "a calculated one from the Alexandria database"}, "ground_state": {"method": "r²SCAN+U", "program": "our DFT code", "energy_above_hull_meV_per_atom": 82, "magnetic_order": "antiferromagnetic", "kind_of_order_is_decided_in_this_method": false}, "notes_on_the_results": {"notes": ["Within 1.5 eV of the Fermi level the density of states, per eV and atom and averaged over about 0.1 eV, is highest (0.97) at −1.20 eV. Within 1.5 eV of the Fermi level it is lowest (0.000) at the upper end of that range.", "The remaining notes are on the crystal's structure and ground state.", "The magnetic order is undecided, since the states that were compared may fill their orbitals differently.", "In its magnetic order, a distortion strains the crystal by up to 0.9%, which is averaged out in the structure that is given.", "The electrons with a U may settle in several states, and this is the lowest that a search found in this cell.", "The crystal comes out as a metal with its U, which suits insulators: a U favours moments, and an order of charges or orbitals that would open a gap can be missed."]}, "run_times": {"this_property": ["Our DFT code, r²SCAN+U single point with density of states (40 atoms, 5×5×5 k-mesh, 9×9×9 k-mesh for the density of states, spin-polarised): 3.6 min on 16 vCPUs (AMD EPYC)."]}}